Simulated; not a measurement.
{"formula": "BaAgSeF", "space_group": "P4/nmm", "property": "Seebeck coefficient against doping and temperature", "of": {"carriers": "electrons"}, "method": {"name": "Boltzmann equation at a constant relaxation time, on HSE06's bands with spin–orbit coupling, as our own script fitted them to its levels and r²SCAN's", "program": "The DFT code and BoltzTraP2 26.3.1", "known_error": "In our only tests with gaps over 1 eV in r²SCAN, on three oxides and TiCoSb, whose gaps reach 2.2 eV, it fell short of all 14 measured coefficients, typically by a third. Our checks add no k-points between the lines that a note describes, so a value can occasionally be off by several times what they show, above all where many bands cross near an edge, as in a supercell."}, "notes": ["Each mass is that of one parabolic band with as many electrons and the same conductivity or Seebeck coefficient.", "The values without an axis are for grains of all orientations side by side.", "While one sign of carrier conducts, the coefficient depends on how the relaxation time changes with energy, and not on its length. The second set of values has scattering in proportion to the density of states, which in doped crystals missed measurements by more, nearly always falling short, and sometimes had the wrong sign.", "The highest power factor is sought among the dopings of 10¹⁷ to 10²¹ per cm³ that give the coefficient the carriers' own sign, and leave the Fermi level within 0.5 eV of the gap.", "Doping only moves the Fermi level in the static crystal's bands, which is crude at 10²¹ per cm³. Phonon drag and polarons are left out, and whether the crystal can be so doped or so heated isn't calculated.", "The remaining notes are on the crystal's structure and ground state.", "r²SCAN puts Cu's and Ag's filled d levels too high, so such a compound's gap is typically 0.6 to 1.1 eV too narrow, and can close."], "caution": "Some of these results are doubtful; see the notes after them.", "structure": {"origin_choice": 2, "cell": {"a": 4.354, "c": 9.489}, "sites": [["Ag", "2a", 0.75, 0.25, 0], ["Ba", "2c", 0.25, 0.25, 0.3411], ["Se", "2c", 0.25, 0.25, 0.8185], ["F", "2b", 0.75, 0.25, 0.5]], "relaxed_in": "r²SCAN", "starting_structure": "a calculated one from the Materials Project"}, "values": {"net_doping_per_cm3": [1e+18, 1e+19, 1e+20, 1e+21], "seebeck_coefficient_microvolt_per_K": {"300 K": [-350, -166, -48, null], "600 K": [-442, -249, -92, null], "900 K": [-497, -302, -129, null]}, "seebeck_coefficient_with_scattering_by_density_of_states_microvolt_per_K": {"300 K": [-302, -124, -21, null], "600 K": [-388, -197, -47, null], "900 K": [-438, -243, -72, null]}, "seebeck_coefficient_by_axis_microvolt_per_K": {"a": {"300 K": [-350, -166, -48, null], "600 K": [-442, -249, -93, null], "900 K": [-499, -304, -132, null]}, "c": {"300 K": [-351, -167, -48, null], "600 K": [-442, -249, -89, null], "900 K": [-494, -298, -120, null]}}, "conductivity_over_relaxation_time_1e18_per_ohm_m_s": {"300 K": [0.083, 0.81, 6.8, null], "600 K": [0.076, 0.75, 6.5, null], "900 K": [0.07, 0.69, 6.1, null]}, "conductivity_over_relaxation_time_by_axis_1e18_per_ohm_m_s": {"a": {"300 K": [0.091, 0.89, 7.5, null], "600 K": [0.084, 0.82, 7.2, null], "900 K": [0.077, 0.76, 6.7, null]}, "c": {"300 K": [0.067, 0.65, 5.5, null], "600 K": [0.062, 0.61, 5.2, null], "900 K": [0.056, 0.55, 4.8, null]}}, "fermi_level_above_the_conduction_band_bottom_eV": {"300 K": [-0.04, 0.04, 0.21, null], "600 K": [-0.14, -0.01, 0.2, null], "900 K": [-0.26, -0.07, 0.17, null]}, "conductivity_mass_in_electron_masses": {"300 K": [0.34, 0.35, 0.41, null], "600 K": [0.37, 0.37, 0.43, null], "900 K": [0.4, 0.41, 0.46, null]}, "seebeck_mass_in_electron_masses": {"300 K": [0.33, 0.33, 0.35, null], "600 K": [0.34, 0.34, 0.35, null], "900 K": [0.34, 0.34, 0.35, null]}, "highest_power_factor_over_relaxation_time_1e10_W_per_m_K2_s": {"300 K": 2.3, "600 K": 6.1, "900 K": 10}, "doping_at_that_power_factor_per_cm3": {"300 K": 2e+19, "600 K": 4e+19, "900 K": 7e+19}, "seebeck_coefficient_at_that_power_factor_microvolt_per_K": {"300 K": -132, "600 K": -141, "900 K": -149}, "gap_of_these_bands_eV": 2.16}, "ground_state": {"method": "r²SCAN", "program": "dft", "energy_above_hull_meV_per_atom": 0, "magnetic_order": "none"}, "notes_on_the_results": {"notes": ["The bands are r²SCAN's, corrected by a fit to HSE06's own levels at 47 k-points. Near the edges the fit misses a point that is left out of it by about 1 meV, on average.", "The bands have a gap of 2.16 eV, against a gap of 1.67 eV in r²SCAN with spin–orbit coupling.", "Within 0.3 eV of their bottom, the conduction bands have minima at Γ (one valley).", "The sums count the calculated bands' states within 1.2 eV of the band edges, with BoltzTraP2's limit on the Fermi function's argument (fd._FD_XMAX) set to 60. For the second set, our script finds the mean squared velocity at each energy in bins of 0.005 meV, on up to eight randomly shifted k-meshes.", "BoltzTraP2 interpolated the bands from 202 k-points that symmetry leaves distinct, and misses further points near the edges by about 1 meV. The crystal's lattice planes lie up to 9.5 Å apart, so each k-point near a band edge was put on a line of 12 across the zone, at right angles to those planes. As a check, the sums were repeated with lines of half as many, and with a Fourier series that is smoother from one line to the next, each time with other random shifts. That changes the given tables of Seebeck coefficients and conductivities by 1% or less, with a coefficient's size taken as at least 86 μV/K and at most 500.", "A null Seebeck coefficient at one doping is where the Fermi level would lie over 0.5 eV beyond the gap, which wasn't calculated."]}, "run_times": {"this_property": ["r²SCAN+SOC single point with band energies, 4 runs (8 atoms, 64 k-points): from 11 s (bands at 33 k-points) to 29 s (bands at 105 k-points) on 16 vCPUs, summing to 69 s.", "r²SCAN+SOC single point with band energies, 2 runs (8 atoms, 64 k-points): 17 s (bands at 6 k-points) and 21 s (bands at 10 k-points) on 4 vCPUs (AMD EPYC).", "Gaussian-process model of a hybrid's correction to the bands, 3 runs: 1 s each on 4 vCPUs (AMD EPYC), summing to 3 s.", "HSE06+SOC single point with band energies, 2 runs (8 atoms, 18 k-points, light settings): 2.2 min (bands at 23 k-points) and 2.2 min (bands at 18 k-points) on 16 vCPUs (AMD EPYC).", "BoltzTraP2, band interpolation and Boltzmann transport, 3 runs (8 atoms, 6 bands): from 13 s (202 irreducible k-points) to 15 s (151 irreducible k-points) on 4 vCPUs (AMD EPYC), summing to 43 s.", "BoltzTraP2, band interpolation and search for valleys (8 atoms, 6 bands, 103 irreducible k-points): 3 s on 4 vCPUs (AMD EPYC).", "Together these used 95 vCPU-minutes."]}}